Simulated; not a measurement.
{"formula": "La2PdPt3In2", "space_group": "P3m1", "property": "optical response and colour of a metal", "method": {"name": "r²SCAN", "program": "dft", "known_error": "In our tests on 21 metals, its reflectance near 633 nm missed the measured one by 4 percentage points in the median, but by 19 to 28 in copper, TiN and AuAl₂, and in an earlier test by 38 in VN."}, "notes": ["The spectrum is that of independent particles, without local fields or spin–orbit coupling. The free electrons' damping isn't calculated, but taken as 0.1 eV. The transitions between bands are smeared by 0.1 eV, and their lifetimes, which would smooth peaks and dips, are left out.", "A reflectance is a flat surface's at normal incidence, and the colour is that of its mirror reflection in daylight. They and ε are means over polarisations. The film is free-standing and has that mean ε, and the sunlight is AM1.5G. The sphere is far smaller than the wavelength, and a value for a range is a mean over photon energy.", "r²SCAN misplaces the f levels of La, so the transitions from or to them are unreliable.", "The lowest plasmon is taken as the first energy at which ε₁ rises through zero with an ε₂ under 2, or under 5 if that zero is sharp. The strongest peak of energy loss can lie far higher. Over 8 eV ε₁ often grazes zero, so the plasmon can be many eV wide, and another zero could have counted. Its energy hasn't been tested against measurement."], "values": {"unscreened_plasma_energy_of_free_electrons_eV": 4.41, "least_unscreened_plasma_energy_over_polarisations_eV": 3.24, "polarisation_of_plasmon_and_onset": "across c", "lowest_plasmon_eV": 11.88, "interband_onset_eV": null, "reflectance_percent": {"450 nm": 43, "550 nm": 41, "633 nm": 52, "650 nm": 55}, "permittivity_at_633_nm": {"ε1": -3.5, "ε2": 9.6}, "interband_ε2": {"0.5 eV": 94, "0.75 eV": 46, "1 eV": 30, "1.25 eV": 20, "1.5 eV": 14, "2 eV": 9.2, "3 eV": 10, "5 eV": 8.3}, "plasmonic_quality_−ε1/ε2_at_633_nm": 0.36, "colour_CIELAB": {"L*": 72, "a*": 6, "b*": 0, "C*": 6}, "sunlight_absorbed_by_an_opaque_piece_percent": 40, "daylight_through_a_10_nm_film_percent": 40, "width_of_hyperbolic_range_eV": 0.0, "absorption_of_a_small_sphere_in_water_um2_per_um3": {"400 to 700 nm": 22, "700 to 1350 nm": 5.8}, "mean_interband_ε2_from_800_to_2500_nm": 36}, "structure": {"cell": {"a": 4.636, "c": 9.484}, "sites": [["La", "1a", 0, 0, 0], ["La", "1b", "1/3", "2/3", 0.4933], ["Pd", "1a", 0, 0, 0.6686], ["Pt", "1a", 0, 0, 0.3342], ["Pt", "1b", "1/3", "2/3", 0.1668], ["Pt", "1b", "1/3", "2/3", 0.8198], ["In", "1c", "2/3", "1/3", 0.2479], ["In", "1c", "2/3", "1/3", 0.7506]], "relaxed_in": "r²SCAN", "starting_structure": "a calculated one from the Open Quantum Materials Database"}, "ground_state": {"method": "r²SCAN", "program": "dft", "energy_above_hull_meV_per_atom": 11, "magnetic_order": "none"}, "notes_on_the_results": {"notes": ["The free electrons' plasma energy is 4.41 eV (4.9 across c and 3.2 along c). The plasmon is given for light polarised across c, where the crystal conducts best. That polarisation's ε₁ first rises through zero at 2.15 eV, but with an ε₂ of 8.5 that is too damped to count as a plasmon. The lowest zero that is sharp, or has little loss, is the plasmon at 11.88 eV.", "Up to 8 eV, the mean ε₂ of the transitions between bands has local peaks of 11 at 2.8 eV and 8.4 at 4.9 eV. For light polarised across c, the ε₂ of the transitions between bands is already over 1 at 0.3 eV, the lowest energy that is looked at, so no onset is given. A clear window, in which it stays under 1 just above the plasmon, is looked for only where the plasmon lies under 5 eV.", "Between 0.5 and 5 eV, a small sphere of it in water absorbs with its most prominent peak at 2.00 eV, where its cross-section for each volume is 24 μm² per μm³ and ε is −3.0 + 7.5i for the polarisation that absorbs most. By 5 eV that cross-section has risen further, to 54. The sphere's plasmon needs ε₁ near −3.5 and a small ε₂.", "From 6.85 eV to 7.51 eV, ε₁ is negative for one polarisation and positive for another, and that is the widest of several such stretches. But to count as hyperbolic it has to be larger in size than ε₂ in both, and no such range is 0.05 eV wide. Within that stretch it comes nearest at 7.20 eV, where ε is −1.5 + 3.9i across c and 0.92 + 5.5i along c."]}, "run_times": {"this_property": ["r²SCAN single point with independent-particle optics (8 atoms, 450 k-points, 156 bands, k·p interpolation between the k-points): 2.0 min on 4 vCPUs (AMD EPYC)."]}}